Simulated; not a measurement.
{"formula": "Ba2PbCeO6", "space_group": "R-3", "property": "relaxed structure and formation energy", "method": {"name": "r²SCAN", "program": "dft", "known_error": "On oxides and halides in our tests, it missed measured formation enthalpies by 0.07 eV per atom and volumes by 1% on average. Its competing phases and elements may have used any of our builds. Put on one zero, their energies agreed within 0.13 meV per atom in nine of ten, but about one magnetic run in fifty ended in another state."}, "notes": ["A learned potential took the relaxation's first steps, and DFT finished it. No distortion of lower symmetry was looked for, except any that an order of spins or orbitals brings, so the crystal may be unstable against one.", "The values with spin–orbit coupling rest on a further run, with no atom moved. All the others leave it out. In our tests on four compounds of Pb, formation energies lay 0.12 eV per atom below measured enthalpies on average without the coupling, and 0.03 below with it.", "The hull is built from a list of measured and predicted phases of these elements, in the same method. Most of those were relaxed by a learned potential and then loosely by DFT, which in a few left the potential's cell as it was.", "Without spin–orbit coupling, which lowers free atoms of Tl, Pb, Bi and Po, the cohesive energy is too high.", "The formation energy is relative to bcc Ba, fcc Pb, fcc Ce and O₂ molecules.", "The relaxed crystal is itself among the listed phases, one from the Materials Project.", "The gap in r²SCAN is typically 20 to 30% too narrow, by our tests.", "With spin–orbit coupling a gap in r²SCAN is usually too narrow, so it needn't be nearer the real one than the gap without."], "caution": "Some of these results are doubtful; see the notes after them.", "values": {"formation_energy_eV_per_atom": -2.696, "energy_above_hull_meV_per_atom": 0, "cohesive_energy_eV_per_atom": 5.49, "band_gap_eV": 2.5, "gap_is_direct": true, "least_direct_gap_eV": 2.5, "density_g_per_cm3": 7.25, "volume_Å3_per_atom": 16.45, "magnetic_order": "none", "formation_energy_with_spin_orbit_eV_per_atom": -2.674, "band_gap_with_spin_orbit_eV": 2.34, "least_direct_gap_with_spin_orbit_eV": 2.34, "dimensions_of_bonding": 3, "is_polar": false, "nearest_neighbours_Å": {"Pb–O": 2.18, "Ce–O": 2.22, "Ba–O": 2.75}, "neighbours": {"Ba": "12 O at 2.75 to 3.43 Å [distorted BaO₁₂ cuboctahedron]", "Pb": "6 O at 2.18 Å [PbO₆ octahedron]", "Ce": "6 O at 2.22 Å [CeO₆ octahedron]", "O": "1 Pb at 2.18 Å, 1 Ce at 2.22 Å and 4 Ba at 2.75 to 3.43 Å"}, "shortest_distances_of_other_pairs_Å": {"Ba–Pb": 3.72, "Ba–Ce": 3.75}, "lowest_mixture_of_other_formulas": [{"formula": "Ba3Pb2CeO9", "space_group": "P-1", "share_of_atoms": 0.75, "formation_energy_eV_per_atom": -2.438, "structure_is_by_analogy": true}, {"formula": "BaCeO3", "space_group": "Pnma", "share_of_atoms": 0.25, "formation_energy_eV_per_atom": -3.428, "structure_is_from": "the Materials Project"}], "energy_above_that_mixture_meV_per_atom": -11}, "structure": {"cell": {"a": 6.175, "c": 14.948}, "sites": [["Ba", "6c", 0, 0, 0.249], ["Pb", "3a", 0, 0, 0], ["Ce", "3b", 0, 0, 0.5], ["O", "18f", 0.0046, 0.447, 0.7496]], "relaxed_in": "r²SCAN", "before_relaxation": {"source": "a calculated one from the Materials Project", "space_group": "R-3", "cell": {"a": 6.243, "c": 15.177}, "sites": [["Ba", "6c", 0, 0, 0.2499], ["Pb", "3a", 0, 0, 0], ["Ce", "3b", 0, 0, 0.5], ["O", "18f", 0.002, 0.4516, 0.7496]]}}, "notes_on_the_results": {"notes": ["Through its 12 O, Ba shares faces with 6 Ba, 4 Pb and 4 Ce, and corners with 12 Ba. Through its 6 O, Pb shares faces with 8 Ba, and corners with 6 Ce. Through its 6 O, Ce shares faces with 8 Ba, and corners with 6 Pb.", "Learned potentials relaxed some other structures of this formula and put them higher, and DFT didn't calculate them, so one may still be lower. The nearest is in space group Fm-3m, and is estimated to lie about 20 meV per atom higher.", "No moments survive from a start with parallel spins.", "The band gap is direct, at the zone-boundary point k = (0, 0, 1.5). Here k is in the reciprocal axes of the conventional cell."]}, "run_times": {"relaxation_and_ground_state": ["r²SCAN single point, 2 runs (10 atoms): 8 s (6×6×6 k-mesh) and 15 s (4×4×4 k-mesh, spin-polarised) on 4 vCPUs.", "r²SCAN relaxation (10 atoms, 4×4×4 k-mesh, 6 steps): 39 s on 16 vCPUs (AMD EPYC).", "r²SCAN single point with band energies, 3 runs (10 atoms, 4×4×4 k-mesh): from 11 s (bands at 30 k-points) to 17 s (bands at 80 k-points) on 4 vCPUs (Intel Xeon), summing to 42 s.", "r²SCAN single point (10 atoms, 50 k-points): 7 s on 4 vCPUs (Intel Xeon).", "r²SCAN+SOC single point with band energies, 2 runs (10 atoms, 50 k-points): 8 s (bands at 8 k-points) and 11 s (with a search for the band edges over many further k-points) on 16 vCPUs (AMD EPYC).", "Together these used 20 vCPU-minutes."]}}